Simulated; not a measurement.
{"formula": "KMgP3O9", "space_group": "P-6c2", "property": "point defect", "of": {"defect": "Al on Mg's site"}, "method": {"name": "r²SCAN supercell at one k-point, searched from several starting structures in PBEsol, corrected for its size, and set against HSE06's band edges", "program": "VASP 6.6.1, with our DFT code for the band edges and the permittivity, and pydefect 0.10.1 for the correction"}, "notes": ["Charges from +1 to −1 were calculated, in a supercell of 84 atoms whose images lie 9.8 Å apart. There, at one mean-value k-point, away from Γ, VASP relaxed nine defect structures with PBEsol, and then, with r²SCAN, the best at each charge that the defect held. A relaxation stops, often at its first step in the second functional, once it is predicted to gain under 4 meV more in the first or 8 meV in the second, and that gain is counted. One that runs out of steps may have up to 50 meV left. The size correction (after Kumagai and Oba) uses a static permittivity of 4.9 to 5.3 by axis.", "Only the nearest neighbours are listed, so longer bonds may be left out.", "The remaining notes are on the crystal's structure and ground state.", "A real form can lie above another if it is made at high pressure or temperature. DFT can also misrank two forms, as r²SCAN puts rutile above anatase, and hcp Co above bcc.", "The gap in r²SCAN is typically 20 to 30% too narrow, by our tests."], "caution": "Some of these results are doubtful; see the notes after them.", "structure": {"cell": {"a": 6.623, "c": 9.822}, "sites": [["K", "2a", 0, 0, 0], ["Mg", "2c", "1/3", "2/3", 0], ["P", "6k", 0.4416, 0.049, 0.25], ["O", "6k", 0.4275, 0.2839, 0.25], ["O", "12l", 0.0741, 0.4115, 0.12]], "relaxed_in": "r²SCAN", "starting_structure": "a measured one from the Crystallography Open Database"}, "values": {"stable_charges": null, "transition_levels": null, "formation_energy_with_fermi_level_at_valence_band_top_eV": null, "formation_energy_with_fermi_level_in_mid_gap_eV": null}, "ground_state": {"method": "r²SCAN", "program": "our DFT code", "energy_above_hull_meV_per_atom": 6, "magnetic_order": "none"}, "notes_on_the_results": {"notes": ["The band edges are HSE06's, by our DFT code, 7.0 eV apart. Aligned by the mean electrostatic potential, HSE06's valence-band top lies 0.86 eV below r²SCAN's, and its conduction-band bottom 0.36 eV above r²SCAN's, whose gap is 5.80 eV with the supercell's settings. Unless it is said below, a deep level stays put while those edges move, so its depth changes by that edge's shift.", "The defect's levels aren't settled, since at a charge of −1 the whole cell rearranged. Started from the same rearrangement, the perfect supercell gains nothing that matters in PBEsol, so the rearrangement is the defect's own, and reaches too far for this cell.", "The study goes on without counting those runs of the defect, so none of the numbers below is settled. That leaves no calculated state at a charge of −1, though one there may be stable. It may lie far lower, so any formation energy below may be far too high, and any charge beyond those that were calculated is a guess. As the Fermi level rises through the gap, the defect's charge goes from +1 to 0. (+1/0) lies 4.96 eV above the valence-band top and 2.06 eV below the conduction-band bottom: its electron traps itself on and around one P (one with 4 O neighbours). That comes from the closed shell's own orbital, counted from the band edge, which avoids the self-interaction that spreads such a carrier. This level moves with that edge, so HSE06's shift is no part of its depth. In our tests an electron that spreads this far over its neighbours came out up to 1 eV deeper than in HSE06, where that charge often wasn't stable.", "At a charge of +1, it has 6 O at 1.92 Å, where Mg had 6 O at 2.07 Å. At a charge of 0 the defect has the trapped electron. 34% of its orbital is on one P, with 59% in all on four O nearby. The P's 4 bonds to O, of 1.48 to 1.59 Å, lengthen by between 0.03 and 0.69 Å. At one O, the angle between its two bonds closes from 137° to 110°.", "Formation energy, not settled: 0.60 eV with the Fermi level in mid-gap (−2.90 eV at the valence-band top and 2.05 eV at the conduction-band bottom), under the conditions of growth that favour the defect most, with chemical potentials, counted from the elements at 0 K, of −5.00 eV for Al and −4.59 eV for Mg, in equilibrium with elemental P, solid KAlP₄O₁₂ from the Materials Project and solid KAlP₂O₇ from the Materials Project. Where the energy is below zero, the defect would form until it had moved the Fermi level.", "At a charge of 0 the defect can capture a hole from the valence-band top, which frees 4.96 eV. Its luminescence isn't settled, since its levels aren't, so these numbers are only for information. The atoms then move, by 4.6 amu^½ Å in mass-weighted distance, and give 3.78 eV to phonons, so the emission peaks at 1.18 eV. Of that relaxation, 0.40 eV is the correction for the cell's size, mostly for the ions' polarisation beyond it. The motion and its forces are only those within the cell. By the forces that set off that motion, the phonons' mean energy is 50 meV, and so the Huang–Rhys factor is 75. That makes the band 1.03 eV wide at half its height in the cold, and 1.19 eV at 300 K. The two states' parabolas cross 0.09 eV up, which is the classical barrier to capture without light. Any error in HSE06's gap passes into these energies.", "At a charge of −1 at least one starting structure didn't settle, or rearranged the whole cell, and is left out. At a charge of −1 the extra electrons spread widely from each of the search's usual starting structures that settled in PBEsol, whose conduction band lies too low. So three distorted starting structures were relaxed again at a k-point where that band lies 0.78 eV higher. The lowest structure that kept those electrons localised is the best at that charge back at the usual k-point, but its distortion reaches too far for this cell. A DX centre isn't ruled out.", "These further numbers aren't settled. A state at a charge of −1 isn't counted, since the whole cell rearranged. If it is counted, then by r²SCAN's own states, at +1 and −1, without the trapped one, (+1/−1) lies 1.65 eV below the conduction-band bottom.", "The remaining notes are on the crystal's structure and ground state.", "The crystal lies 6 meV per atom above another structure of this formula, one from our own calculations in space group R3."], "on_the_method": {"known_error": "Twenty donors' levels were 0.15 eV from measured ones on average, but the seven deeper than 0.1 eV were 0.4 off and the worst 1.4; formation energies were 0.5 eV off for Schottky and Frenkel pairs, nearly all in halides, and a like calculation of neutral oxygen vacancies was 0.8 eV off."}}, "run_times": {"this_property": ["Our DFT code, r²SCAN single point (28 atoms, 48 k-points): 18 s on 4 vCPUs (AMD EPYC).", "Our DFT code, HSE06 single point with band energies (28 atoms, 18 k-points, bands at 1 k-point): 48 s on 16 vCPUs (AMD EPYC).", "Our DFT code, r²SCAN single point with band energies (28 atoms, 75 k-points, bands at 4 k-points): 18 s on 4 vCPUs (AMD EPYC).", "Our DFT code, r²SCAN DFPT Γ-point phonons, permittivity and Born charges with their ground state (28 atoms, 48 k-points, further k-points of its own for the field's response): 70 s on 16 vCPUs (AMD EPYC).", "pydefect, finite-size charge corrections, 13 runs: 2 to 3 s each on 4 vCPUs, summing to 27 s.", "Its runs, timed or not, include those on the perfect crystal, and any on an element, but not those behind its hull of competing phases."]}}